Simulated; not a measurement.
{"formula": "CsSnSe3", "space_group": "P-1", "property": "large polarons", "method": {"name": "r²SCAN+rVV10, by Fröhlich's model and Feynman's solution of it, from the band masses, the Born charges and the vibrations at Γ, with the response to a field in r²SCAN", "program": "dft", "known_error": "In our tests on six simple semiconductors and halides, the electrons' coupling lay within 20% of the value that follows from measurements in five (listed by Devreese, arXiv:cond-mat/0004497) and was half of it in CuCl (whose measured phonon we took from memory), and holes, edges of d or f bands and compounds of Pb, Bi or Po weren't tested."}, "notes": ["Spin–orbit coupling is left out. Where the edge is made of the p, d or f levels of Sn or Se, it can change a mass severalfold, and the other values change with the mass.", "Masses are in electron masses, at the polar phonons' energy from each band edge, and α is the Fröhlich coupling. The model leaves out short-range forces, which can trap a carrier whatever its α.", "Here k is in the reciprocal vectors of the cell that is given.", "The remaining notes are on the crystal's structure and ground state.", "The gap in r²SCAN+rVV10 is typically 20 to 30% too narrow, by our tests."], "caution": "Some of these results are doubtful; see the notes after them.", "structure": {"cell": {"a": 7.13, "b": 7.11, "c": 8.081, "alpha": 93.56, "beta": 115.83, "gamma": 109.25}, "sites": [["Cs", "2i", 0.2309, 0.1891, 0.3692], ["Sn", "2i", 0.2237, 0.5144, 0.9272], ["Se", "2i", 0.1851, 0.6227, 0.6149], ["Se", "2i", 0.228, 0.6984, 0.2116], ["Se", "2i", 0.3358, 0.209, 0.9477]], "relaxed_in": "r²SCAN+rVV10", "starting_structure": "a calculated one from the Materials Project"}, "values": {"electron_frohlich_coupling": 1.76, "electron_polaron_binding_meV": 31, "electron_polaron_mass_m_e": 0.85, "hole_frohlich_coupling": 2.8, "hole_polaron_binding_meV": 49, "hole_polaron_mass_m_e": 3.0, "mean_longitudinal_polar_phonon_meV": 17}, "ground_state": {"method": "r²SCAN+rVV10", "program": "dft", "energy_above_hull_meV_per_atom": 0, "magnetic_order": "none"}, "notes_on_the_results": {"notes": ["ε∞ is 5.80 and ε₀ is 10.1, and 1/ε∞ − 1/ε₀, as a mean over directions, is 0.0729. The longitudinal polar modes that screen most lie between 8 and 31 meV. One mean stands for them only roughly.", "Electrons, at the zone-boundary point k = (0, 0.5, 0): the conductivity mass is 0.57, and α uses ⟨√m⟩² = 0.66. Summed over the polar modes, α is 1.76, and with a mean phonon of 17 meV the length √(ħ/2mω) is 18.4 Å. The polaron is bound by 30.6 meV, and its mass is 0.85. With the band's anisotropy, the coupling is taken to add to the polaron's mass as α = 2.08 would in a round band. By direction and band, the masses run from about 0.29 to 1.5 or more, so one mass stands for them only roughly.", "Holes, at the zone-boundary point k = (0.5, −0.5, 0): the conductivity mass is 1.5, and α uses ⟨√m⟩² = 1.7. Summed over the polar modes, α is 2.80, and with a mean phonon of 17 meV the length √(ħ/2mω) is 11.5 Å. The polaron is bound by 49.4 meV, and its mass is 3.0. With the band's anisotropy, the coupling is taken to add to the polaron's mass as α = 3.18 would in a round band. By direction and band, the masses run from about 0.81 to 3.4 or more, so one mass stands for them only roughly.", "With so narrow a calculated gap, ε∞ and a light band's mass can be far off, and the polarons' values with them."]}, "run_times": {"this_property": ["r²SCAN+rVV10 finite-difference Γ-point phonons with their ground state (10 atoms, 48 k-points): 19 min on 16 vCPUs (AMD EPYC).", "r²SCAN DFPT permittivity and Born charges with their ground state (10 atoms, 48 k-points, 432-point k-mesh for the field's response in a reduced basis): 11 min on 16 vCPUs (Intel Xeon).", "r²SCAN+rVV10 single point with band energies, 2 runs (10 atoms, 36 k-points, bands at 189 k-points): 29 to 32 s each on 16 vCPUs (AMD EPYC).", "r²SCAN+rVV10 single point with band energies, 3 runs (10 atoms, 36 k-points, bands at 15 k-points): 13 to 41 s each on 4 vCPUs, summing to 68 s.", "Together these used 8.5 vCPU-hours."]}}